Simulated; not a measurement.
{"subject": "Segregation of Si in place of W to the coincidence interface of tetragonal WSi2(110) with Ta-terminated WC-type TaN(0001)", "series": ["Guests in place of W at the coincidence interface of tetragonal WSi2(110) with Ta-terminated WC-type TaN(0001), in which the guest changes", "Si in place of W at the interfaces of WSi2 (C11b), in which the other material or the faces that meet changes"], "method": "Plane-wave PAW r²SCAN, at a cutoff of 510 eV, with no spin–orbit coupling, zero-point energy or entropy. The periodic cell has 135 sites and one guest for every 0.71 nm² of the interface, 9.0 Å from its images. Its size is fixed, and its second interface, whose atoms are held, is 13.7 Å away across the WSi2. The learned potential PET-MAD proposed forms at the interface from 45 starts. r²SCAN relaxed 5 of those forms, mostly the likeliest to be lowest. The perfect crystal, in a cell of 81 sites, was searched likewise. A guest beside a vacancy wasn't tried, and a large one may lie lower there. Nor was it tried on the sites of the TaN or inside that, where it may lie lower. Relaxations ran to 0.015 eV/Å, looser than the program's default, on 6 k-points with a Gaussian smearing of 0.25 eV. Each energy is a single point on 34 k-points, at a smearing of 0.15 eV, with a search for lower electronic states, extrapolated to no smearing. In those the program solves a few k-points and interpolates to the rest, which isn't its default, and the search's trials take a coarser mesh. The other cells' meshes are about as dense. The other methods are such single points on r²SCAN's lowest structures, scaled to their own volume of WSi2: PBEsol (480 eV, lengths × 0.9988) and RPBE (480 eV, lengths × 1.011). Neighbours are an element's atoms up to 1.25 times as far as its nearest. A segregation energy is a form's energy less that of the guest's lowest form in the perfect crystal, so a negative one means that the interface binds it. The perfect crystal's lowest form was also relaxed in r²SCAN in a cell of 432 sites. That changes its lowest energy by -0.20 eV in r²SCAN, -0.11 eV in PBEsol and -0.11 eV in RPBE, and the segregation energies count from there. Whether the guest would dissolve or precipitate isn't tested.", "known_errors": "In our tests on 6 cases at interfaces, twice the area moved the lowest segregation energy by 0.04 eV on average (8% of the mean size, and at most 0.11 eV), and the change in the work of separation by 0.07 eV on average (8% of the mean size, and at most 0.18 eV). Harder searches on other potentials found a form over 0.05 eV lower, in the bulk or at the interface, in none of 20 random cases, and on the faces in 4 of 20. None of those tests had a compound wire or SiO2. In MoSi2 and WSi2 a defect's energy can converge slowly with the cell's size. So a weak binding's sign may differ at a lower coverage. ", "lab_check": "Too few measurements could be compared to pass or fail our segregation energies at interfaces. Against the only one, a loosely measured enthalpy at Al's interface with Al₂O₃, r²SCAN bound the guest too weakly, by 57% of the measured size.", "clean_interface": {"method": "r²SCAN", "surface_cells_of_wire_and_partner": [4, 9], "angle_between_their_shortest_lattice_vectors_deg": 0.2, "wire_strain_percent": 0, "partner_principal_strains_percent": [3.1, 2.3], "wire_thickness_A": 13.7, "partner_thickness_A": 11.0, "wire_atoms_in_a_full_layer": 12, "wire_atoms_added_at_the_interface": 0, "wires_outer_layers": [{"atoms": 12, "spacing_from_the_partners_first_layer_A": 2.37}], "pairs_across_the_interface": {"Si-N": {"shortest_A": 3.71}, "Si-Ta": {"shortest_A": 2.53, "within_3.37_A": {"pairs_per_nm2": 26.8, "mean_A": 2.85}}, "W-N": {"shortest_A": 3.86}, "W-Ta": {"shortest_A": 2.58, "within_3.98_A": {"pairs_per_nm2": 24.0, "mean_A": 3.27}}}, "work_of_separation_J_m2": 4.76, "work_of_parting_one_layer_within_the_wire_J_m2": 4.04, "found_by": "learned potentials' searches over translations and the number of the wire's formula units, with the lowest forms relaxed in r²SCAN. The orientation and termination were chosen, and the interface was kept sharp."}, "in_the_perfect_crystal": [{"form": "in place of W", "r²SCAN": {"site_without_the_guest": {"neighbours": "10 Si at a mean 2.61 Å and 4 W at a mean 3.21 Å", "Voronoi_volume_A3": 13.4}, "guest_off_that_site_A": 0.41, "guest_to_neighbours_A": {"Si": [2.41, 2.41, 2.62, 2.62, 2.67, 2.67, 2.67, 2.68, 2.97, 2.98], "W": [2.92, 2.93, 3.56, 3.56]}, "guest_Voronoi_volume_A3": 13.8, "largest_move_of_the_host_A": 0.16, "guest_Bader_charge_e": 0.07}}], "at_the_interface": [{"form": "in place of W, 1.2 Å from the plane (the roomiest site)", "such_places_per_nm2": 1.41, "r²SCAN": {"site_without_the_guest": {"neighbours": "8 Si at a mean 2.63 Å, 1 Ta at a mean 2.58 Å and 2 W at a mean 3.19 Å", "Voronoi_volume_A3": 14.4}, "guest_off_that_site_A": 0.46, "guest_to_neighbours_A": {"Si": [2.36, 2.38, 2.69, 2.78, 2.81, 2.82, 2.85, 2.88], "Ta": [2.68], "W": [2.85, 2.92]}, "guest_Voronoi_volume_A3": 14.5, "largest_move_of_the_host_A": 0.35, "guest_Bader_charge_e": -0.45, "segregation_energy_eV": -3.88}}, {"form": "in place of W, 1.0 Å from the plane", "such_places_per_nm2": 1.41, "r²SCAN": {"site_without_the_guest": {"neighbours": "8 Si at a mean 2.62 Å, 3 Ta at a mean 3.01 Å and 2 W at a mean 3.21 Å", "Voronoi_volume_A3": 14.3}, "guest_off_that_site_A": 0.62, "guest_to_neighbours_A": {"Si": [2.4, 2.42, 2.45, 2.7, 2.92, 2.97], "Ta": [2.66, 2.68, 2.81], "W": [3.1, 3.69]}, "guest_Voronoi_volume_A3": 14.5, "largest_move_of_the_host_A": 0.25, "guest_Bader_charge_e": -0.35, "segregation_energy_eV": -2.1}}, {"form": "in place of W, 1.0 Å from the plane", "such_places_per_nm2": 1.41, "r²SCAN": {"site_without_the_guest": {"neighbours": "8 Si at a mean 2.61 Å, 2 Ta at a mean 2.86 Å and 2 W at a mean 3.21 Å", "Voronoi_volume_A3": 14.3}, "guest_off_that_site_A": 0.66, "guest_to_neighbours_A": {"Si": [2.35, 2.37, 2.55, 2.64, 2.89], "Ta": [2.55, 2.76, 2.88], "W": [3.08, 3.69]}, "guest_Voronoi_volume_A3": 14.4, "largest_move_of_the_host_A": 0.27, "guest_Bader_charge_e": -0.39, "segregation_energy_eV": -2.02}}, {"form": "in place of W, 3.5 Å from the plane (the tightest site)", "such_places_per_nm2": 1.41, "r²SCAN": {"site_without_the_guest": {"neighbours": "10 Si at a mean 2.60 Å and 4 W at a mean 3.21 Å", "Voronoi_volume_A3": 13.3}, "guest_off_that_site_A": 0.5, "guest_to_neighbours_A": {"Si": [2.39, 2.42, 2.53, 2.58, 2.6, 2.61, 2.67, 2.91], "W": [2.75, 2.91]}, "guest_Voronoi_volume_A3": 13.5, "largest_move_of_the_host_A": 0.2, "guest_Bader_charge_e": 0.0, "segregation_energy_eV": -0.67}}], "lowest_form": {"segregation_energy_eV": {"r²SCAN": -3.88, "PBEsol": -3.58, "RPBE": -3.43}, "agreement": "The methods agree on the sign. In r²SCAN, PBEsol and RPBE the interface binds the guest. They span 0.45 eV, or 12% of the largest."}, "cohesion": {"method": "The cell is parted between its two materials by 13 Å of vacuum, with a dipole correction, and relaxed. The change in the work of separation is the guest's energy on the faces less that in its lowest form at the interface (Rice and Wang's measure), so a positive one strengthens it and a negative one embrittles it. This is ideal brittle parting, with no plasticity, and it matters only as far as the guest gathers there. r²SCAN relaxed 2 of the potential's forms on the faces. The two materials stay joined at the cell's second interface.", "lab_check": "This sort missed its lab check, of the sign of a guest's effect on adhesion. With the guest in the lowest form that counted on either face, r²SCAN (in some cases r²SCAN+rVV10) had the right sign in 12 of 13 cases where it lowers a measured adhesion, and in 6 of 11 where it raises one (3 of 11 before we found values on oxides' faces unsound, and stopped counting them). With the guest kept on the wire's face those were 9 of 13 and 9 of 11. Most of the measurements are loose, and a bare face can be far more reactive than a real one.", "doubts": ["Some of these results are doubtful; see the notes after them."], "with_the_guest_on_the_face_of_the_wire": {"form": "in place of W, 0.2 Å beneath the outermost plane of the face of WSi2", "r²SCAN": {"site_without_the_guest": {"neighbours": "8 Si at a mean 2.58 Å and 2 W at a mean 3.15 Å"}, "guest_to_neighbours_A": {"Si": [2.51, 2.51, 2.73, 2.73, 2.74, 2.74, 2.74, 2.74], "W": [3.05, 3.06]}, "largest_move_of_the_host_A": 0.15, "guest_Bader_charge_e": -0.16, "change_in_work_function_eV": 0.15, "segregation_energy_eV": -4.6}, "change_in_work_of_separation_eV_per_guest": {"r²SCAN": -0.72, "PBEsol": -0.76, "RPBE": -0.71}, "at_this_coverage": {"r²SCAN": {"J_m2": -0.16, "percent_of_the_clean_work": -3.4}}, "agreement": "The methods agree on the sign. In r²SCAN, PBEsol and RPBE it lowers the work of this parting, which isn't the easiest. They span 0.05 eV, or 7% of the largest."}, "with_the_guest_on_the_face_of_the_other_material": {"form": "1.9 Å beyond the outermost plane of the face of TaN, with one W site left empty on the other face", "r²SCAN": {"site_without_the_guest": {"neighbours": "8 Si at a mean 2.58 Å and 2 W at a mean 3.15 Å"}, "guest_to_neighbours_A": {"Ta": [2.57, 2.57, 2.59]}, "largest_move_of_the_host_A": 0.09, "guest_Bader_charge_e": -0.94, "change_in_work_function_eV": -0.06, "segregation_energy_eV": -5.26}, "change_in_work_of_separation_eV_per_guest": {"r²SCAN": -1.39, "PBEsol": -0.92, "RPBE": -1.21}, "at_this_coverage": {"r²SCAN": {"J_m2": -0.31, "percent_of_the_clean_work": -6.6}}, "agreement": "The methods agree on the sign. In r²SCAN, PBEsol and RPBE it lowers the work of separation of the interface. They span 0.47 eV, or 34% of the largest."}, "notes_on_the_results": {"doubts": ["In r²SCAN, on the faces, the cell without the guest is magnetic, which may be an artefact.", "The clean WSi2 parts more easily within itself, so this isn't where the joint would break, and its own atoms may also gain by staying on the other face."]}}, "structure": {"about": "The lowest form at the interface, relaxed in r²SCAN, in Å, from the guest outwards. The interface is normal to z.", "cell": [[9.029, 0.0, 0.0], [4.46, 7.851, 0.0], [-0.123, 0.212, 24.719]], "atoms": "Si 0.00 0.00 0.00; Si 1.13 0.71 -1.94; Si -1.20 -0.65 -1.95; Ta -0.04 -0.09 2.67; Si 2.26 1.31 0.63; Si 2.31 -1.44 0.58; Si 0.01 -2.75 0.61; Si -0.12 2.75 0.58; Si -2.41 1.40 0.60; W 1.08 -1.90 -1.83; Si -2.43 -1.41 0.61; W -1.17 1.95 -1.83; Si 3.35 -0.62 -1.86; Si -1.15 -3.24 -1.85; Si 1.06 3.29 -1.86; Si -3.43 0.68 -1.85; Ta 1.38 2.53 2.79; Ta 2.92 -0.11 2.79; Ta -1.53 2.52 2.80; Ta -3.03 -0.08 2.79; Ta 1.49 -2.65 2.80; W -0.04 0.06 -4.14; Ta -1.54 -2.65 2.80; W 3.32 1.99 -1.92; W -3.40 -1.93 -1.90; W 4.45 0.01 0.39; W 2.19 3.89 0.39; N 1.42 0.77 4.21; N -1.54 0.76 4.21; N -0.04 -1.82 4.22; Si 2.22 -1.25 -4.14; Si -0.01 -2.55 -4.14; Si -0.07 2.67 -4.15; Si -2.29 1.37 -4.15; Si -2.30 -1.26 -4.19; Si 2.22 1.38 -4.20; Si 4.46 2.62 0.15; Si -4.59 -2.64 0.14; N -0.07 3.40 4.23; N 2.98 -1.84 4.23; N -3.05 -1.84 4.22; Ta -0.06 -0.11 5.63; Ta 4.43 2.54 2.68; Ta -4.52 -2.68 2.67; W 2.24 -3.87 -4.15; W 4.48 0.05 -4.14; W -2.27 -3.87 -4.14; N 2.93 3.39 4.19; N 4.45 0.78 4.19; Ta 1.43 2.50 5.63; Ta -1.58 2.51 5.62; Ta 2.95 -0.11 5.63; Ta -3.07 -0.11 5.63; Ta 1.47 -2.73 5.63; Ta -1.54 -2.73 5.64; Si -1.15 -0.55 -6.45; Si 1.08 0.74 -6.45; Si 4.44 2.67 -4.15; Si -4.52 -2.55 -4.16; W 1.11 -1.88 -6.40; Si 5.60 3.31 -1.93; Si -5.69 -3.26 -1.94; W -1.18 2.05 -6.42; N 1.44 0.74 7.07; Si -1.15 -3.19 -6.42; N -1.57 0.74 7.05; Si 3.37 -0.56 -6.43; N -0.05 -1.87 7.07; Si -3.43 0.74 -6.42; Si 1.07 3.36 -6.42; W -3.41 -1.87 -6.43; W 3.34 2.05 -6.43; Ta 4.44 2.51 5.60; Ta -4.55 -2.73 5.62; W 6.68 3.92 0.32; N -0.08 3.37 7.06; N 2.97 -1.87 7.06; N -3.06 -1.88 7.07; N 5.94 3.39 4.19; N 2.92 3.36 7.06; N 4.44 0.74 7.06; Ta -0.07 -0.15 8.50; W -0.03 0.11 -8.69; Ta -1.60 2.47 8.46; Ta 1.42 2.47 8.50; Ta 2.95 -0.15 8.51; Si 0.01 -2.49 -8.65; Si 2.21 -1.21 -8.66; Ta -3.07 -0.15 8.49; Ta 1.45 -2.76 8.48; Ta -1.55 -2.76 8.52; Si -2.29 -1.18 -8.72; Si 2.22 1.44 -8.72; Si -0.04 2.73 -8.73; Si -5.66 -3.19 -6.45; Si -2.28 1.43 -8.76; Si 5.60 3.36 -6.45; W -2.27 -3.81 -8.68; W 2.26 -3.81 -8.70; W 4.49 0.14 -8.69; N 5.93 3.36 7.04; Ta 4.42 2.47 8.46; Ta -4.56 -2.77 8.50; N -1.58 0.72 9.90; N 1.44 0.71 9.92; N -0.05 -1.91 9.94; Si -4.53 -2.50 -8.72; Si 4.48 2.74 -8.73; N -0.11 3.31 9.90; N 2.98 -1.91 9.91; N -3.08 -1.91 9.95; N 2.91 3.31 9.94; N 4.45 0.69 9.90; Si -1.18 -0.55 -11.04; Si 1.15 0.73 -11.06; W 1.08 -1.82 -10.94; W -1.05 2.06 -10.95; Si -1.09 -3.13 -10.76; Si 3.33 -0.53 -10.76; Ta -0.04 -0.09 11.37; W -3.44 -1.79 -10.96; Si 1.12 3.51 -11.05; Ta -1.71 2.52 11.25; Si -3.45 0.87 -11.10; W 3.33 2.15 -10.97; Ta 1.37 2.37 11.40; Ta 1.48 -2.76 11.31; Ta -3.03 -0.20 11.35; Ta 2.99 -0.16 11.44; Ta -1.55 -2.82 11.45; N 5.87 3.35 9.83; Ta 4.41 2.42 11.29; Ta -4.55 -2.84 11.37; Si -5.74 -3.09 -11.07; Si 5.65 3.39 -11.21"}, "run_times": ["relaxations with the learned potential PET-MAD, which propose the guest's sites, 3 runs (81 to 135 atoms): 64 to 250 s each on 16 vCPUs (AMD EPYC).", "r²SCAN relaxation, 11 runs (81 to 135 atoms): 47 to 714 s each on 8 vCPUs (AMD EPYC, Intel Xeon).", "r²SCAN single point, with a search for lower electronic states, in the DFT code, 4 runs (81 atoms): 194 to 560 s each on 8 vCPUs (AMD EPYC).", "PBEsol stresses of the perfect crystal, for its lattice, in the DFT code (3 atoms): 22 s on 16 vCPUs (AMD EPYC).", "PBEsol single point, with a search for lower electronic states, in the DFT code, 4 runs (81 atoms): 87 to 263 s each on 8 vCPUs (AMD EPYC, Intel Xeon).", "RPBE stresses of the perfect crystal, for its lattice, in the DFT code (3 atoms): 25 s on 16 vCPUs (AMD EPYC).", "RPBE single point, with a search for lower electronic states, in the DFT code, 4 runs (81 atoms): 73 to 252 s each on 8 vCPUs (AMD EPYC).", "r²SCAN single point, with a search for lower electronic states, in the DFT code, 5 runs (135 atoms): 448 to 1,342 s each on 16 vCPUs (AMD EPYC, Intel Xeon).", "PBEsol single point, with a search for lower electronic states, in the DFT code, 5 runs (135 atoms): 23 to 70 s each on one H200.", "RPBE single point, with a search for lower electronic states, in the DFT code, 5 runs (135 atoms): 23 to 73 s each on one H200.", "r²SCAN relaxation, in which at least one calculation stopped for want of memory, 3 runs: 515 to 1,069 s each on 8 vCPUs (AMD EPYC).", "r²SCAN relaxation, 3 runs (135 atoms): 15 to 23 s each on one H200.", "r²SCAN single point, with a search for lower electronic states, in the DFT code, 3 runs (135 atoms): 140 to 174 s each on one H200.", "r²SCAN relaxation (432 atoms): 18 s on one H100.", "r²SCAN single point, with a search for lower electronic states, in the DFT code, 2 runs (432 atoms): 51 to 82 s each on one H100.", "PBEsol single point, with a search for lower electronic states, in the DFT code, 2 runs (432 atoms): 27 to 29 s each on one H100.", "RPBE single point, with a search for lower electronic states, in the DFT code, 2 runs (432 atoms): 22 to 31 s each on one H100."]}